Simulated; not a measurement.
{"formula": "Rb2Yb2BiP", "space_group": "P4mm", "property": "a calculation that gave no result", "of": {"calculation": "an absorption spectrum with spin–orbit coupling", "settings": {"gap": "HSE06", "wavelength": 589, "thickness": 500}}, "method": {"name": "an absorption spectrum with spin–orbit coupling, for the crystal as relaxed in r²SCAN+rVV10", "program": "dft"}, "notes": ["The remaining notes are on the crystal's structure and ground state.", "r²SCAN binds trivalent Yb too weakly, by about 0.6 eV for each Yb atom beyond its usual error, and divalent YbCl₂ by 0.4, in our tests against measurement. It also puts Yb's filled 4f levels too high, which narrows the gap of a compound of divalent Yb or closes it.", "The ground state's two gaps alone don't show whether spin–orbit coupling has inverted the bands.", "Without spin–orbit coupling, the gap in r²SCAN+rVV10 of a compound of Pb, Bi or Po can be far wider than the real one, as it is in PbTe and Bi₂Te₃.", "With spin–orbit coupling a gap in r²SCAN+rVV10 is usually too narrow, unless the bands are inverted, so it needn't be nearer the real one than the gap without."], "structure": {"cell": {"a": 5.118, "c": 8.317}, "sites": [["Rb", "1a", 0, 0, 0], ["Rb", "1b", 0.5, 0.5, 0.2588], ["Yb", "2c", 0.5, 0, 0.6557], ["Bi", "1a", 0, 0, 0.4319], ["P", "1b", 0.5, 0.5, 0.8097]], "relaxed_in": "r²SCAN+rVV10", "starting_structure": "a calculated one from the Open Quantum Materials Database"}, "ground_state": {"method": "r²SCAN+rVV10", "program": "dft", "energy_above_hull_meV_per_atom": 122, "magnetic_order": "none"}, "notes_on_the_results": {"notes": ["With spin–orbit coupling r²SCAN's bands have no gap, against 0.23 eV without it, and a metal's spectrum with the coupling hasn't been set up here."]}, "run_times": {"this_calculation": ["r²SCAN single point, 2 runs (6 atoms): 9 s (75 k-points) and 29 s (192 k-points) on 4 vCPUs (Intel Xeon).", "r²SCAN single point with band energies, 2 runs (6 atoms, 100 k-points): 26 s (bands at 65 k-points) and 31 s (bands at 23 k-points) on 4 vCPUs (Intel Xeon).", "r²SCAN+SOC single point with band energies (6 atoms, 64 k-points, with a search for the band edges over many further k-points): 22 s on 16 vCPUs (Intel Xeon).", "Together these used 12 vCPU-minutes."]}}